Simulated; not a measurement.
{"material": "amorphous Si₆₀Al₄₀ oxide", "family": "silicate glasses and oxynitrides", "design": {"base": "Si", "second": "Al", "second_percent": 40, "third": null, "third_percent": 0, "fourth": null, "fourth_percent": 0, "nitrogen": 0}, "nominal_atomic_percent": {"Al": 14.29, "O": 64.29, "Si": 21.43}, "method": "One cell of this glass, which learned potentials quenched from the melt and DFT then relaxed. One cell's values scatter about the glass's. Springs kept the hot anions from pairing. So fast a quench leaves more disorder than a real glass has, and the composition may really crystallise or unmix. VASP then calculated the cells in r²SCAN+rVV10 at one k-point, without spin. A cell counts as relaxed if no force is over 0.15 eV/Å. A learned potential proposes how the ions follow a strain or a field, and directions in which it slides are pinned. That can leave one cell's modulus a fifth too high. The moduli are Voigt's averages, an upper bound. Neighbours are counted within 1.32 times the cation's usual distance to its three nearest anions, and their means are over the cations. The mean bond length averages each kind of bond's median. The formation energy is from the elements' crystals and molecules, whose runs had their own cutoff and k-meshes, with no correction. The electrons' responses are plain r²SCAN's. The spectrum is of independent electrons on a finer mesh, with the empty bands raised by HSE06's shift. Tauc's line is fitted where α is 30,000 to 200,000 per cm, and no gap is given where it ends well below the cells' lowest transitions. The index is at 633 nm, from ε∞ in a finite field, with that spectrum's dispersion.", "check_against_measurements": {"summary": "Against measurements on dense films and bulk glasses of oxides and oxynitrides, this method's mean error, and its root-mean-square error in a change, were: density 1% low and 5% (45 cases); Young's modulus 18% low and 21% (29 cases); index 1% high and 3% (34 cases); dielectric constant κ 3% low and 37% (76 cases); Tauc gap 13% low and 23% (31 cases, and 1 with no value). Over amorphous materials of all sorts, they were 1% high and 2% for 50 bond lengths, and 1% high and 13% for 53 coordination numbers. No formation energy or thermal conductivity was compared.", "properties": {"density": {"bar": "met", "least_change_taken_as_resolved": "12%"}, "Young's modulus": {"bar": "missed, with an error in a change of 21% (23% among films), against a bar of 11% and 64% for predicting no change", "least_change_taken_as_resolved": "26%"}, "refractive index": {"bar": "missed, with an error in a change of 4.1% among films, against a bar of 3.5% and 19% for predicting no change", "least_change_taken_as_resolved": "7%"}, "dielectric constant κ": {"bar": "missed, with an error in a change of 37% (45% among films), against a bar of 15% and 90% for predicting no change", "least_change_taken_as_resolved": "57%"}, "Tauc gap": {"bar": "missed, with an error in a change of 23%, against a bar of 9% and 39% for predicting no change", "least_change_taken_as_resolved": "26%"}, "mean bond length": {"bar": "missed, with an error in a change of 2.7% among films, against a bar of 2% and 22% for predicting no change", "least_change_taken_as_resolved": "4%"}, "mean coordination number": {"bar": "missed, with an error in a change of 13% (15% among films), against a bar of 10% and 69% for predicting no change", "least_change_taken_as_resolved": "17%"}}}, "atoms_in_the_cell": {"Al": 14, "O": 63, "Si": 21}, "density_g_per_cm3": 2.549, "youngs_modulus_gpa": 93.469, "mean_coordination": 4.114, "mean_bond_length_angstrom": 1.689, "formation_energy_ev_per_atom": -3.026, "bulk_modulus_gpa": 55.921, "shear_modulus_gpa": 38.262, "failures": [], "structure_from_the_learned_potential": {"cubic_cell_side_angstrom": 10.896, "positions_angstrom": {"Al": [[1.076, 2.596, 1.114], [7.347, 4.501, 8.43], [7.012, 7.14, 9.84], [2.883, 7.016, 1.529], [9.892, 7.197, 10.651], [9.901, 8.02, 8.144], [4.418, 10.711, 5.236], [4.038, 10.655, 7.781], [7.768, 1.789, 9.112], [1.173, 6.03, 4.097], [8.593, 2.043, 3.575], [3.493, 3.349, 0.044], [10.76, 7.795, 5.66], [10.29, 5.017, 7.368]], "O": [[7.827, 5.873, 4.951], [7.262, 6.942, 0.666], [2.908, 10.689, 6.311], [2.464, 3.7, 1.505], [3.568, 4.188, 9.457], [0.68, 9.668, 2.045], [10.434, 5.69, 4.679], [6.656, 2.312, 2.845], [5.155, 0.795, 6.747], [3.36, 0.748, 8.957], [6.718, 2.83, 7.903], [10.432, 8.222, 3.982], [7.175, 4.362, 1.32], [0.458, 1.036, 6.18], [7.463, 10.251, 0.638], [4.386, 3.491, 3.43], [10.835, 6.708, 7.234], [0.676, 0.594, 9.075], [9.334, 5.458, 0.209], [5.127, 9.152, 5.207], [2.551, 9.277, 10.261], [4.997, 2.923, 0.737], [10.706, 4.731, 9.053], [4.695, 9.098, 7.74], [6.414, 5.64, 9.219], [9.003, 7.915, 6.412], [8.744, 7.335, 9.323], [2.85, 0.026, 1.579], [8.414, 5.422, 7.326], [4.267, 3.321, 7.078], [1.775, 10.69, 4.153], [1.645, 7.033, 5.474], [8.946, 0.996, 2.216], [6.098, 2.725, 5.319], [2.134, 2.151, 10.627], [3.813, 5.739, 2.22], [6.51, 7.357, 6.749], [2.269, 6.731, 10.816], [6.345, 8.687, 9.683], [10.524, 3.17, 0.382], [4.045, 6.951, 6.322], [10.037, 7.86, 1.291], [7.378, 1.959, 0.348], [8.962, 3.704, 3.653], [9.244, 0.793, 10.266], [2.367, 7.587, 8.189], [9.265, 1.353, 7.869], [9.663, 9.716, 8.448], [2.058, 4.59, 3.914], [1.35, 7.065, 2.603], [4.664, 0.926, 3.973], [1.889, 2.729, 8.064], [8.47, 3.497, 9.482], [10.205, 3.454, 6.573], [2.342, 5.127, 7.199], [6.707, 0.403, 9.218], [0.845, 1.457, 2.35], [0.561, 9.329, 6.255], [4.883, 10.43, 0.07], [8.758, 6.043, 2.646], [0.269, 7.879, 9.62], [8.96, 1.468, 5.169], [3.745, 8.489, 1.574]], "Si": [[5.112, 8.164, 6.498], [6.471, 2.941, 1.278], [5.539, 2.389, 6.807], [9.835, 4.128, 10.222], [3.032, 3.896, 7.979], [10.023, 0.251, 8.897], [1.987, 1.515, 9.123], [9.009, 5.25, 4.018], [9.969, 1.89, 6.348], [3.524, 9.758, 0.635], [8.016, 5.725, 1.287], [1.545, 0.03, 2.555], [1.919, 7.855, 9.726], [1.326, 10.618, 5.728], [0.092, 8.237, 2.501], [8.351, 0.672, 0.787], [5.365, 2.345, 3.918], [3.206, 4.407, 2.833], [7.905, 6.711, 6.324], [2.539, 6.707, 6.838], [6.339, 10.128, 10.303]]}}, "structure_relaxed_by_dft": {"cubic_cell_side_angstrom": 10.877, "positions_angstrom": {"Al": [[1.072, 2.599, 1.13], [7.337, 4.484, 8.414], [6.987, 7.12, 9.814], [2.875, 7.006, 1.538], [9.862, 7.187, 10.631], [9.879, 8.004, 8.131], [4.398, 10.686, 5.222], [4.047, 10.648, 7.777], [7.762, 1.782, 9.092], [1.167, 6.021, 4.094], [8.565, 2.027, 3.567], [3.476, 3.354, 0.046], [10.737, 7.792, 5.653], [10.286, 5.009, 7.352]], "O": [[7.805, 5.853, 4.947], [7.247, 6.934, 0.661], [2.905, 10.681, 6.32], [2.46, 3.7, 1.514], [3.546, 4.191, 9.437], [0.685, 9.658, 2.041], [10.412, 5.685, 4.678], [6.652, 2.299, 2.834], [5.148, 0.794, 6.725], [3.373, 0.757, 8.958], [6.712, 2.823, 7.887], [10.412, 8.215, 3.979], [7.163, 4.352, 1.316], [0.463, 1.044, 6.149], [7.461, 10.22, 0.619], [4.385, 3.487, 3.424], [10.817, 6.7, 7.22], [0.688, 0.574, 9.058], [9.319, 5.454, 0.206], [5.093, 9.119, 5.187], [2.539, 9.267, 10.244], [4.982, 2.92, 0.731], [10.703, 4.715, 9.034], [4.676, 9.08, 7.725], [6.392, 5.619, 9.199], [8.987, 7.899, 6.395], [8.718, 7.32, 9.303], [2.849, 0.042, 1.57], [8.409, 5.412, 7.32], [4.257, 3.317, 7.058], [1.809, 10.654, 4.149], [1.642, 7.03, 5.461], [8.937, 0.995, 2.205], [6.099, 2.733, 5.305], [2.114, 2.163, 10.613], [3.805, 5.742, 2.244], [6.497, 7.341, 6.741], [2.265, 6.714, 10.806], [6.323, 8.663, 9.648], [10.499, 3.167, 0.4], [4.041, 6.915, 6.322], [10.012, 7.856, 1.286], [7.361, 1.951, 0.333], [8.948, 3.685, 3.647], [9.229, 0.802, 10.236], [2.359, 7.578, 8.174], [9.261, 1.36, 7.849], [9.645, 9.697, 8.424], [2.046, 4.575, 3.925], [1.341, 7.052, 2.598], [4.655, 0.922, 3.963], [1.88, 2.711, 8.041], [8.459, 3.491, 9.465], [10.192, 3.457, 6.55], [2.312, 5.113, 7.179], [6.691, 0.401, 9.187], [0.846, 1.464, 2.373], [0.57, 9.314, 6.251], [4.88, 10.413, 0.065], [8.748, 6.024, 2.644], [0.263, 7.858, 9.605], [8.924, 1.458, 5.163], [3.733, 8.481, 1.579]], "Si": [[5.095, 8.143, 6.486], [6.458, 2.932, 1.268], [5.534, 2.389, 6.79], [9.822, 4.119, 10.204], [3.016, 3.885, 7.957], [10.012, 0.251, 8.873], [1.989, 1.509, 9.116], [8.991, 5.23, 4.016], [9.95, 1.891, 6.326], [3.52, 9.748, 0.633], [8.001, 5.717, 1.286], [1.553, 0.037, 2.557], [1.914, 7.838, 9.713], [1.336, 10.605, 5.722], [0.09, 8.229, 2.497], [8.339, 0.668, 0.777], [5.363, 2.338, 3.908], [3.199, 4.402, 2.844], [7.89, 6.695, 6.318], [2.526, 6.693, 6.828], [6.331, 10.105, 10.271]]}}, "run_times": ["melt and quench on the learned potential PET-MAD-S 1.6 (with VASP's single points, to correct its pressure), 6 runs (98 atoms): 2,719 to 3,607 s each on 4 vCPUs (Intel Xeon).", "r²SCAN+rVV10 relaxation in VASP, 6 runs (98 atoms): 172 to 397 s each on 16 vCPUs (AMD EPYC, Intel Xeon).", "r²SCAN response to a field in VASP, 4 runs (98 atoms): 1,221 to 1,732 s each on 16 vCPUs (AMD EPYC).", "r²SCAN+rVV10 force constants in VASP, 4 runs (98 atoms): 395 to 569 s each on 16 vCPUs (AMD EPYC, Intel Xeon).", "r²SCAN+rVV10 elastic constants in VASP, 6 runs (98 atoms): 584 to 1,011 s each on 16 vCPUs (AMD EPYC, Intel Xeon).", "HSE06 levels in VASP, 4 runs (98 atoms): 61 to 290 s each on 16 vCPUs (AMD EPYC, Intel Xeon).", "r²SCAN optical spectrum in VASP, 4 runs (98 atoms): 350 to 1,149 s each on 16 vCPUs (AMD EPYC, Intel Xeon).", "r²SCAN response to a field in VASP (again, by damped steps, as the Born charges had missed their sum rule) (98 atoms): 1,344 s on 16 vCPUs (AMD EPYC)."]}